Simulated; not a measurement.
{"formula": "NdNbO4", "space_group": "C2/c", "property": "Seebeck coefficient against doping and temperature", "of": {"carriers": "electrons"}, "method": {"name": "Boltzmann equation at a constant relaxation time, on HSE06's bands without spin–orbit coupling, as our own script fitted them to its levels and r²SCAN's", "program": "Our DFT code and BoltzTraP2 26.3.1", "known_error": "In our only tests with gaps over 1 eV in r²SCAN, on three oxides and TiCoSb, whose gaps reach 2.2 eV, it fell short of all 14 measured coefficients, typically by a third. Those tests were with spin–orbit coupling."}, "notes": ["BoltzTraP2 interpolated the bands from 275 k-points that symmetry leaves distinct, and misses further points near the edges by about 1 meV.", "Each mass is that of one parabolic band with as many electrons and the same conductivity or Seebeck coefficient.", "The values without an axis are for grains of all orientations side by side. In so low a symmetry the axes are the conductivity's principal ones, which are found anew at each doping and temperature.", "While one sign of carrier conducts, the coefficient depends on how the relaxation time changes with energy, and not on its length. The second set of values has scattering in proportion to the density of states, which in doped crystals missed measurements by more, nearly always falling short, and sometimes had the wrong sign.", "Doping only moves the Fermi level in the static crystal's bands, which is crude at 10²¹ per cm³. Phonon drag and polarons are left out, and whether the crystal can be so doped or so heated isn't calculated.", "The remaining notes are on the crystal's structure and ground state.", "Nd is calculated as trivalent, with its 4f electrons held in the core, so their moment and levels are left out. Its PAW file is pslibrary's, regenerated with an added f projector that was set by agreement with VASP.", "The gap in r²SCAN is usually too narrow, but the 4f levels that are left out, above all Pr's and Tb's, can really lie inside a wide gap, and make the real one narrower still."], "caution": "Some of these results are doubtful; see the notes after them.", "structure": {"cell": {"a": 7.303, "b": 11.363, "c": 5.197, "beta": 131.76}, "sites": [["Nd", "4e", 0, 0.1284, 0.25], ["Nb", "4e", 0, 0.608, 0.25], ["O", "8f", 0.1527, 0.2928, 0.6598], ["O", "8f", 0.2421, 0.4665, 0.1852]], "relaxed_in": "r²SCAN", "starting_structure": "a measured one from the Crystallography Open Database"}, "values": {"net_doping_per_cm3": [1e+18, 1e+19, 1e+20, 1e+21], "seebeck_coefficient_microvolt_per_K": {"300 K": [-559, -364, -197, -92], "600 K": [-707, -510, -319, -154], "900 K": [-771, -573, -376, -190]}, "seebeck_coefficient_with_scattering_by_density_of_states_microvolt_per_K": {"300 K": [-467, -271, -93, -24], "600 K": [-585, -388, -198, -65], "900 K": [-664, -466, -272, -107]}, "seebeck_coefficient_by_axis_microvolt_per_K": {"best conducting": {"300 K": [-558, -363, -197, -95], "600 K": [-712, -514, -323, -160], "900 K": [-776, -578, -382, -196]}, "second": {"300 K": [-542, -346, -173, -104], "600 K": [-733, -535, -342, -164], "900 K": [-786, -588, -391, -199]}, "third": {"300 K": [-587, -393, -229, -67], "600 K": [-669, -471, -280, -119], "900 K": [-734, -535, -339, -157]}}, "conductivity_over_relaxation_time_1e18_per_ohm_m_s": {"300 K": [0.023, 0.23, 2.2, 18], "600 K": [0.018, 0.18, 1.8, 15], "900 K": [0.015, 0.15, 1.4, 13]}, "conductivity_over_relaxation_time_by_axis_1e18_per_ohm_m_s": {"best conducting": {"300 K": [0.036, 0.35, 3.4, 28], "600 K": [0.029, 0.29, 2.8, 25], "900 K": [0.024, 0.24, 2.3, 21]}, "second": {"300 K": [0.02, 0.19, 1.8, 15], "600 K": [0.014, 0.14, 1.4, 13], "900 K": [0.012, 0.12, 1.2, 11]}, "third": {"300 K": [0.013, 0.13, 1.4, 10], "600 K": [0.012, 0.12, 1.2, 8.2], "900 K": [0.0082, 0.082, 0.8, 6.3]}}, "fermi_level_above_the_conduction_band_bottom_eV": {"300 K": [-0.1, -0.04, 0.04, 0.15], "600 K": [-0.27, -0.15, -0.03, 0.12], "900 K": [-0.48, -0.31, -0.12, 0.08]}, "conductivity_mass_in_electron_masses": {"300 K": [1.2, 1.2, 1.3, 1.6], "600 K": [1.5, 1.5, 1.6, 1.8], "900 K": [1.9, 1.9, 2.0, 2.2]}, "seebeck_mass_in_electron_masses": {"300 K": [1.7, 1.7, 2.0, 3.3], "600 K": [2.6, 2.6, 2.7, 3.2], "900 K": [2.9, 2.9, 2.9, 2.9]}, "highest_power_factor_over_relaxation_time_1e10_W_per_m_K2_s": {"300 K": 15, "600 K": 36, "900 K": 47}, "doping_at_that_power_factor_per_cm3": {"300 K": 8e+20, "600 K": 1e+21, "900 K": 1e+21}, "seebeck_coefficient_at_that_power_factor_microvolt_per_K": {"300 K": -104, "600 K": -154, "900 K": -190}, "gap_of_these_bands_eV": 5.29}, "ground_state": {"method": "r²SCAN", "program": "our DFT code", "energy_above_hull_meV_per_atom": 0, "magnetic_order_without_4f_moments": "none"}, "notes_on_the_results": {"notes": ["The bands are r²SCAN's, corrected by a fit to HSE06's own levels at 62 k-points. Near the edges the fit misses a point that is left out of it by about 3 meV, on average.", "The bands have a gap of 5.29 eV, against a gap of 4.23 eV in r²SCAN. The 4f electrons of Nd are held in the core. That leaves out their moments, which would scatter the carriers, and their levels, which may lie in the gap and trap them.", "Within 0.3 eV of their bottom, the conduction bands have minima at the zone-boundary point k = (0, 1, 0) (one valley) and at a point near k = (0.11, 0.01, 0.38) (2 valleys, 0.09 eV higher). Here k is in the reciprocal axes of the conventional cell. Valleys with a barrier of under 15 meV between them count as one.", "These bands leave out spin–orbit coupling, which our DFT code can't give with the PAW files that we made to hold 4f in the core. It would change the coefficient wherever it splits or moves a band's edge. In VASP's r²SCAN, the bands have a gap of 4.21 eV with it, and a gap of 4.22 eV without.", "The highest power factor is sought among the dopings of 10¹⁷ to 10²¹ per cm³ that give the coefficient the carriers' own sign, and leave the Fermi level within 0.5 eV of the gap. At 600 and 900 K it is still rising at one of those limits."]}, "run_times": {"this_property": ["Our DFT code, r²SCAN single point with band energies, 4 runs (12 atoms, 60 k-points): from 8 s (bands at 14 k-points) to 11 s (bands at 75 k-points) on 4 vCPUs, summing to 36 s.", "Our DFT code, r²SCAN single point with band energies (12 atoms, 60 k-points, bands at 218 k-points): 10 s on 16 vCPUs (AMD EPYC).", "Gaussian-process model of a hybrid's correction to the bands, 3 runs: 2 to 3 s each on 4 vCPUs (Intel Xeon), summing to 7 s.", "Our DFT code, HSE06 single point with band energies, 2 runs (12 atoms, 32 k-points, light settings): 94 s (bands at 20 k-points) and 2.7 min (bands at 28 k-points) on 16 vCPUs (AMD EPYC).", "BoltzTraP2, band interpolation and Boltzmann transport (12 atoms, 11 bands, 275 irreducible k-points): 8 s on 4 vCPUs (Intel Xeon).", "BoltzTraP2, band interpolation and search for valleys (12 atoms, 11 bands, 275 irreducible k-points): 4 s on 4 vCPUs (Intel Xeon).", "Together these used 75 vCPU-minutes."]}}